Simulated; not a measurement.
{"step": "CCHCO* → CHC* + CO*", "face": "Mo(110)", "about": "Part of a network of reactions for the thermal atomic layer deposition of Mo on itself. The slab was cut from the crystal at rev-vdW-DF2's lattice (a = 3.149 Å), and is 6.7 Å thick, with its lowest 50% of atoms held. In rev-vdW-DF2's tests of this slab with Cl, CO and an adatom, a finer k-mesh than the energies' moved an energy of adsorption by up to 0.03 eV (1.5%), a wider cell (where the site was the same) by 0.02 eV (0.8%), and more held layers by 0.02 eV (0.9%), where the percentages are of those energies' mean size. ", "method": "Plane-wave PAW DFT in our DFT code. rev-vdW-DF2 made the structures and vibrations, from starts that learned potentials proposed, and r²SCAN+rVV10, optB88-vdW and RPBE are single points on those structures. optB88-vdW is close kin to rev-vdW-DF2, so their agreement shows little, and RPBE has no dispersion, so it binds large fragments too weakly. A star marks what is adsorbed. Each fragment is alone in its cell on a clean face, where a film that grows is crowded and rough. Energies are electronic, with no zero-point energy unless they say so. The slab is Mo64, with its lowest 32 atoms held, in a cell of 1.12 nm² by 22.5 Å, with a dipole correction. Its k-mesh is 2×2 shifted for structures and 3×3 for energies, which are extrapolated from a Gaussian smearing of 0.2 eV. Each energy had a search for lower electronic states. rev-vdW-DF2's also tested for a magnet, and the other methods have spin only where it found one. Wavenumbers are with the slab held still, so by the reduced mass the stretch of a bond to one of its atoms is too low, by up to about half where that atom is much the lighter. Reactants and products are each at their lowest found, and apart, from runs that aren't among those timed here. Atoms count as bonded within 1.22 times the sum of their covalent radii plus 0.1 Å, and hollows of different stacking aren't told apart.", "search": "The learned potential PET-MAD began 18 scans and 40 guesses with the bonds half made, and refined the lowest, which it also tried at 24 other places. Another learned potential climbed from 32 copies of the lowest tops. DFT tried 4 of the lowest paths, and a lower one may exist. Moves between sites and conformers are taken to be faster than the step. One calculator jumped between all these structures, which is the likely cause of any warning on its trajectory's energy.", "known_errors": ["Against 15 barriers of small molecules on Ru, Rh, Ir and NiAl, derived from measurements (three are those of functionals that match molecular beams, one of them RPBE), the mean absolute error was 0.41 eV (46% of the mean size) in rev-vdW-DF2, 0.50 (55%) in r²SCAN+rVV10, 0.35 (39%) in optB88-vdW and 0.16 (18%) in RPBE. On average rev-vdW-DF2 put the 7 from the gas 0.56 eV (77%) too low, the 5 splittings on the surface 0.29 eV (31%) too low and the 3 recombinations 0.28 eV (22%) too high. In rev-vdW-DF2, 29 differences between them of over 0.2 eV (0.87 on average) were 58% off, and 86% had the right sign. So rev-vdW-DF2 missed our pass mark (0.2 eV and 25%, with differences under 50% off and 85% right in sign). RPBE met it. Trends between faces are barely tested. No measured case had a halogen, a precursor or a large ligand, or was on Mo or a silicide.", "A random 162 steps were searched again on PET-MAD alone, about three times as hard and from another seed. In rev-vdW-DF2 its top was over 0.1 eV lower (about 14% of a typical barrier) in 24, and that much higher in 11. Only 10 of the lower ones were converged saddles that lead to the products, and those were at most 0.5 eV lower.", "As a test of the program alone, VASP made r²SCAN+rVV10 single points on the same structures for 1099 steps of smaller fragments without spin. Its barriers differed from our DFT code's by a mean 0.004 eV (0.6% of their mean size), and by at most 0.03."], "outcome": "The top is a saddle that was converged on DFT's forces, with a negative curvature along its mode. DFT relaxations from its two sides gave the structures before and after it. Those could stop at 0.05 eV/Å, so either may be a shelf and no true minimum.", "top_above_the_reactants_eV": {"rev-vdW-DF2": 0.73, "r²SCAN+rVV10": 0.75, "optB88-vdW": 0.77, "RPBE": 0.65, "range": "0.12 eV, 17% of their mean size (0.04 eV without RPBE)"}, "reaction_energy_eV": {"rev-vdW-DF2": -0.6, "r²SCAN+rVV10": -0.7, "optB88-vdW": -0.59, "RPBE": -0.75, "range": "0.16 eV, 24% of their mean size (0.11 eV without RPBE)", "signs": "agree"}, "rates": {"about": "By transition-state theory, at kT/h over the highest in free energy of the top and the two sides, with no tunnelling, diffusion or count of equivalent paths. Where two fragments meet, a constant is per site, and is to be multiplied by both coverages. The adsorbate's atoms vibrate harmonically on a rigid slab, with imaginary modes and those under 50 cm⁻¹ raised to that, which understates the entropy of what is loosely bound.", "°C": [200, 300, 400], "forward": {"rev-vdW-DF2_zero_point_change_to_the_top_eV": -0.07, "rev-vdW-DF2_prefactor_over_the_top_at_300_°C_per_s": "1.6e+13", "log10_rate_constant_per_s": {"rev-vdW-DF2": [6.1, 7.4, 8.3], "r²SCAN+rVV10": [5.9, 7.3, 8.2], "optB88-vdW": [5.7, 7.1, 8.0], "RPBE": [6.9, 8.1, 8.9], "range": [1.2, 1.0, 0.9], "range_without_RPBE": [0.4, 0.3, 0.3]}}, "backward": {"rev-vdW-DF2_zero_point_change_to_the_top_eV": -0.01, "rev-vdW-DF2_prefactor_over_the_top_at_300_°C_per_s": "2.2e+12", "log10_rate_constant_per_s": {"rev-vdW-DF2": [-1.7, 0.7, 2.5], "r²SCAN+rVV10": [-3.0, -0.3, 1.6], "optB88-vdW": [-2.1, 0.5, 2.2], "RPBE": [-2.5, 0.1, 1.9], "range": [1.3, 1.0, 0.9], "range_without_RPBE": [1.3, 1.0, 0.9]}}}, "in_rev-vdW-DF2": {"apart": {"CCHCO*": "C to 3 Mo (×2); C to 1 Mo; O to 2 Mo", "CHC*": "C to 3 Mo (×2)", "CO*": "C to 2 Mo; O to 1 Mo"}, "along_the_path": {"before": {"eV_against_the_top_on_the_structures_mesh": -0.75, "parting_C2–C4_Å": 1.44, "bonded": "C to 3 Mo (×2); C to 1 Mo; O to 2 Mo"}, "top": {"eV_against_the_top_on_the_structures_mesh": 0.0, "parting_C2–C4_Å": 1.78, "bonded": "C to 3 Mo (×3); O to 1 Mo"}, "after": {"eV_against_the_top_on_the_structures_mesh": -1.05, "parting_C2–C4_Å": 2.86, "bonded": "C to 3 Mo (×3); O to 1 Mo"}}, "at_the_top": {"bonds_to_the_slab_Å": {"C1–Mo(s)": [2.04, 2.12, 2.14], "C2–Mo(s)": [2.35, 2.39, 2.51], "C4–Mo(s)": [2.01, 2.22, 2.42], "O5–Mo(s)": [2.19]}, "own_bonds_Å": {"C1–C2": 1.44, "C2–H3": 1.1, "C2–C4": 1.78, "C4–O5": 1.28}, "bader_charge_e": -1.99, "bader_charges_e": {"C1": -0.84, "C2": -0.33, "H3": 0.08, "C4": 0.16, "O5": -1.06}, "work_function_eV": {"clean": 4.84, "with_it": 4.91}, "d_band_centre_of_the_bonded_atoms_when_clean_eV": -0.21, "largest_move_of_a_slab_atom_Å": 0.18, "wavenumbers_cm-1": "326i 136 234 280 322 345 411 467 497 535 803 1098 1133 1301 2980", "structure_Å": "C1 0.00 0.00 1.29; C2 1.13 -0.75 1.77; H3 1.44 -0.69 2.82; C4 1.29 -2.49 1.46; O5 0.83 -3.41 2.23; Mo(s) -0.43 -1.62 0.00; Mo(s) -1.31 1.02 0.11; Mo(s) 1.53 0.89 0.08; Mo(s) 2.50 -1.65 0.09; Mo(s) 0.59 -4.16 0.18"}}, "run_times": ["a search for a fragment's poses with the learned potential PET-MAD (69 atoms): 680 s on 16 vCPUs (AMD EPYC).", "a search for a step's saddles with the learned potential PET-MAD (69 atoms): 1,718 s on 16 vCPUs (Intel Xeon).", "rev-vdW-DF2 search for a saddle and its ends in our DFT code, with the learned potential PET-MAD choosing the steps, 2 runs (69 atoms): 532 to 718 s each on 16 vCPUs (AMD EPYC).", "rev-vdW-DF2 relaxation of a slab in our DFT code (64 atoms): 29 s on 16 vCPUs (AMD EPYC).", "rev-vdW-DF2 single point on a slab in our DFT code, with a search for lower electronic states, 3 runs (64 to 69 atoms): 19 to 316 s each on 16 vCPUs (AMD EPYC).", "r²SCAN+rVV10 single point on a slab in our DFT code, with a search for lower electronic states, 2 runs (64 to 69 atoms): 123 to 155 s each on 16 vCPUs (AMD EPYC).", "optB88-vdW single point on a slab in our DFT code, with a search for lower electronic states, 2 runs (64 to 69 atoms): 37 to 44 s each on 16 vCPUs (AMD EPYC).", "RPBE single point on a slab in our DFT code, with a search for lower electronic states, 2 runs (64 to 69 atoms): 32 to 60 s each on 16 vCPUs (AMD EPYC, Intel Xeon).", "searches for saddles and their ends with a learned potential, and not DFT (69 atoms): 5 s on one shared H100.", "rev-vdW-DF2 force constants of an adsorbate by finite differences in our DFT code (69 atoms): 907 s on 16 vCPUs (AMD EPYC)."]}